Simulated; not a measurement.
{"formula": "Si3N4", "space_group": "Fd-3m", "property": "relaxed structure and ground state", "method": {"name": "r²SCAN+rVV10", "program": "dft", "in_general": "The crystal is relaxed with density functional theory in a plane-wave PAW code, using r²SCAN+rVV10, with spin. That is r²SCAN, a meta-GGA functional, with the nonlocal rVV10 term for dispersion forces. DFT starts from a learned potential's guess (PET-MAD or PET-OMat) where that lies near the starting structure, and from the starting structure too where the guess goes far. A few collinear magnetic orders are tried wherever a moment survives, and the relaxation keeps the starting symmetry unless such an order lowers it. All this is at 0 K, for perfectly ordered crystals, without zero-point energy, spin–orbit coupling or a Hubbard U."}, "values": {"volume_Å3_per_atom": 8.23, "density_g_per_cm3": 4.05, "formation_energy_eV_per_atom": -1.207, "cohesive_energy_eV_per_atom": 6.01, "band_gap_eV": 4.0, "least_direct_gap_eV": 4.03, "magnetic_order": "none"}, "structure": {"origin_choice": 2, "cell": {"a": 7.723}, "sites": [["Si", "8a", 0.125, 0.125, 0.125], ["Si", "16d", 0.5, 0.5, 0.5], ["N", "32e", 0.2574, 0.2574, 0.2574]], "relaxed_in": "r²SCAN+rVV10", "starting_structure": "a calculated one from the Open Quantum Materials Database", "before_relaxation": {"space_group": "Fd-3m", "origin_choice": 2, "cell": {"a": 7.747}, "sites": [["Si", "8a", 0.125, 0.125, 0.125], ["Si", "16d", 0.5, 0.5, 0.5], ["N", "32e", 0.2574, 0.2574, 0.2574]]}}, "notes_on_the_results": {"notes": ["Relaxed Si₃N₄: space group Fd-3m, 14 atoms in the primitive cell, 8.23 Å³ per atom, 4.05 g/cm³", "Neighbours: Si1 has 4 N at 1.77 Å [SiN₄ tetrahedron]. Si2 has 6 N at 1.88 Å [SiN₆ octahedron, angles 86 to 94°]. N has 4 Si (1 at 1.77 and 3 at 1.88 Å). The shortest Si–Si distance is 2.73 Å.", "Formation energy: −1.207 eV per atom, from Si (space group Fd-3m) and N₂ molecules.", "Magnetism: no moments survive from a start with parallel spins.", "Band gap (r²SCAN+rVV10): 4.00 eV, indirect, from a point near k = (0.29, 0.29, 0) to Γ. The least direct gap is 4.03 eV, at Γ. Here k is in the reciprocal axes of the conventional cell."]}, "run_times": {"this_calculation": ["r²SCAN+rVV10 single point, 2 runs (14 atoms): 3 s (5×5×5 k-mesh, spin-polarised) and 8 s (7×7×7 k-mesh) on 4 vCPUs (AMD EPYC).", "r²SCAN+rVV10 relaxation (14 atoms, 5×5×5 k-mesh, 5 steps): 4 s on 4 vCPUs (AMD EPYC).", "r²SCAN+rVV10 single point with band energies, 2 runs (14 atoms, 5×5×5 k-mesh): 4 s (bands at 11 k-points) and 9 s (bands at 33 k-points) on 4 vCPUs (AMD EPYC).", "Together these used 1.9 vCPU-minutes."]}}